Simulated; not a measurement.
{"formula": "KMnInF6", "space_group": "P-31c", "property": "electric field gradients and quadrupole couplings", "method": {"name": "r²SCAN+U (U = 1.7 eV on Mn)", "program": "dft", "known_error": "In our tests on 74 crystals, none a known magnet or with a U, 83 quadrupole couplings lay typically 10% from the measured ones, but small ones can be far off, and in four salts with nearly degenerate d orbitals Fe's Mössbauer splittings were mostly 1.6 to 3 times too large."}, "notes": ["The gradients are for atoms at rest. Vzz is the tensor's principal value of largest size. A coupling is the size of eQVzz/h, for the isotope's tabulated quadrupole moment Q (Stone, IAEA, INDC(NDS)-0833, 2021).", "Spin–orbit coupling is left out, which can move the gradients at and beside In. In our tests it moved some heavy elements' by next to nothing, and Bi's in Bi₂Se₃ by over half.", "The gradients are those of the magnetic state, whose order, uneven filling of the orbitals or slight distortion can give a site a gradient or an asymmetry that the structure's symmetry forbids. Where it makes a site's atoms differ, the largest is given. An NQR line leaves out the hyperfine field of that order, which would split it.", "The remaining notes are on the crystal's structure and ground state.", "In our tests on five chlorides and bromides, the gap in r²SCAN with a U was up to 1.5 eV too narrow. We have tested no fluoride, whose gap may be several eV too narrow.", "r²SCAN+U can choose the wrong magnetic order, or give one to a crystal that really has none."], "caution": "The crystal's structure or ground state is in some doubt; see the notes after the results.", "structure": {"cell": {"a": 5.667, "c": 11.02}, "sites": [["K", "2b", 0, 0, 0], ["Mn", "2c", "1/3", "2/3", 0.25], ["In", "2d", "2/3", "1/3", 0.25], ["F", "12i", 0.0057, 0.3766, 0.6483]], "relaxed_in": "r²SCAN+U (U = 1.7 eV on Mn)", "starting_structure": "a calculated one from the Alexandria database"}, "values": {"sites": {"K": {"Vzz_1e21_V_per_m2": -0.44, "asymmetry": 0.0, "isotope": "39K", "quadrupole_coupling_size_MHz": 0.635, "highest_NQR_line_MHz": 0.318}, "Mn": {"Vzz_1e21_V_per_m2": 1.86, "asymmetry": 0.0, "isotope": "55Mn", "quadrupole_coupling_size_MHz": 14.8, "highest_NQR_line_MHz": 4.45}, "In": {"Vzz_1e21_V_per_m2": 3.97, "asymmetry": 0.0, "Vzz_axis": "along c", "isotope": "115In", "quadrupole_coupling_size_MHz": 74.1, "highest_NQR_line_MHz": 12.3}, "F": {"Vzz_1e21_V_per_m2": 6.36, "asymmetry": 0.74}}}, "ground_state": {"method": "r²SCAN+U", "program": "dft", "energy_above_hull_meV_per_atom": 25, "magnetic_order": "ferromagnetic", "kind_of_order_is_decided_in_this_method": false}, "notes_on_the_results": {"notes": ["By Löwdin's projections, In's p orbital along the axis of Vzz holds 0.31 electrons, and the two across it 0.34 each on average. These counts move charge from anions to cations, so they compare only between sites with like neighbours, and to about 0.03 electron. In our tests an imbalance of under 0.2 electron followed the gradient poorly.", "The remaining notes are on the crystal's structure and ground state.", "The magnetic order is undecided, since the lowest states are too close to rank with confidence.", "The gap depends on the order: in r²SCAN+U and on the same k-points, another state, with opposed spins and no net moment, has a gap that is 0.11 eV wider."]}, "run_times": {"this_property": ["r²SCAN+U single point with electric field gradients (18 atoms, 196 k-points, spin-polarised): 27 s on 16 vCPUs (Intel Xeon).", "r²SCAN+U single point (18 atoms, 196 k-points, spin-polarised): 34 s on 16 vCPUs (Intel Xeon).", "Together these used 16 vCPU-minutes."]}}